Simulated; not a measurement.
{"formula": "PtAu2Zn7", "space_group": "P3m1", "property": "relaxed structure and formation energy", "method": {"name": "r²SCAN", "program": "dft", "known_error": "On alloys and other crystals with few anions or none in our tests, it missed measured formation enthalpies by 0.05 eV per atom and volumes by 1.5% on average. Its competing phases and elements may have used any of our builds. Put on one zero, their energies agreed within 0.13 meV per atom in nine of ten, but about one magnetic run in fifty ended in another state."}, "notes": ["A learned potential took the relaxation's first steps, and DFT finished it. No distortion of lower symmetry was looked for, except any that an order of spins or orbitals brings, so the crystal may be unstable against one.", "The values with spin–orbit coupling rest on a further run, with no atom moved. All the others leave it out.", "The hull is built from a list of measured and predicted phases of these elements, in the same method. Most of those were relaxed by a learned potential and then loosely by DFT, which in a few left the potential's cell as it was.", "In our tests the cohesive energies of 22 transition metals missed by 0.4 eV per atom on average, and a compound carries its elements' errors in proportion.", "The states at the Fermi level are averaged over about 0.1 eV.", "A label such as Au1 counts that element's sites, in the structure's order.", "The formation energy is relative to fcc Pt, fcc Au and hcp Zn.", "Our list of phases has no other structure of this formula, so none was compared."], "values": {"formation_energy_eV_per_atom": -0.244, "energy_above_hull_meV_per_atom": 50, "cohesive_energy_eV_per_atom": 2.53, "band_gap_eV": 0.0, "states_at_fermi_level_per_eV_per_atom": 0.26, "unenhanced_sommerfeld_coefficient_mJ_per_K2_per_mol_of_atoms": 0.62, "density_g_per_cm3": 10.49, "volume_Å3_per_atom": 16.57, "magnetic_order": "none", "formation_energy_with_spin_orbit_eV_per_atom": -0.248, "band_gap_with_spin_orbit_eV": 0.0, "states_at_fermi_level_with_spin_orbit_per_eV_per_atom": 0.27, "dimensions_of_bonding": 3, "is_polar": true, "nearest_neighbours_Å": {"Pt–Zn": 2.49, "Au–Zn": 2.54, "Zn–Zn": 2.59}, "neighbours": {"Pt": "11 Zn at 2.49 to 2.89 Å", "Au1": "8 Zn at 2.54 to 2.68 Å [cube]", "Au2": "11 Zn at 2.56 to 3.04 Å", "Zn1": "1 Pt at 2.60 Å, 3 Au at 2.68 Å and 6 Zn (3 at 2.89 and 3 at 3.14 Å)", "Zn2": "3 Au at 2.56 Å, 1 Pt at 2.59 Å and 6 Zn (3 at 2.71 and 3 at 2.97 Å)", "Zn3": "1 Au at 2.54 Å, 7 Zn (1 at 2.59, 3 at 2.84 and 3 at 2.89 Å) and 3 Pt at 2.70 Å", "Zn4": "4 Au (1 at 2.55 and 3 at 2.66 Å) and 7 Zn (1 at 2.74, 3 at 2.97 and 3 at 2.98 Å)", "Zn5": "8 Zn at 2.59 to 2.75 Å, 3 Pt at 2.89 Å and 3 Au at 3.04 Å", "Zn6": "4 Au (3 at 2.63 and 1 at 2.64 Å) and 6 Zn (3 at 2.98 and 3 at 3.14 Å)", "Zn7": "3 Pt at 2.49 Å, 6 Zn (3 at 2.75 and 3 at 2.84 Å) and 1 Au at 2.95 Å"}, "lowest_mixture_of_other_formulas": [{"formula": "PtZn3", "space_group": "I4/mmm", "share_of_atoms": 0.4, "formation_energy_eV_per_atom": -0.441, "structure_is_from": "the Materials Project"}, {"formula": "Au2Zn3", "space_group": "Cmcm", "share_of_atoms": 0.333, "formation_energy_eV_per_atom": -0.211, "structure_is_from": "Alexandria"}, {"formula": "AuZn3", "space_group": "Pm-3n", "share_of_atoms": 0.267, "formation_energy_eV_per_atom": -0.18, "structure_is_from": "the Materials Project"}], "energy_above_that_mixture_meV_per_atom": 50}, "structure": {"cell": {"a": 4.285, "c": 10.422}, "sites": [["Pt", "1a", 0, 0, 0], ["Au", "1b", "1/3", "2/3", 0.3485], ["Au", "1c", "2/3", "1/3", 0.6877], ["Zn", "1a", 0, 0, 0.2491], ["Zn", "1a", 0, 0, 0.7513], ["Zn", "1b", "1/3", "2/3", 0.1048], ["Zn", "1b", "1/3", "2/3", 0.5936], ["Zn", "1b", "1/3", "2/3", 0.8565], ["Zn", "1c", "2/3", "1/3", 0.4343], ["Zn", "1c", "2/3", "1/3", 0.9712]], "relaxed_in": "r²SCAN", "before_relaxation": {"source": "a calculated one from the Alexandria database", "space_group": "P3m1", "cell": {"a": 4.326, "c": 10.678}, "sites": [["Pt", "1a", 0, 0, 0], ["Au", "1b", "1/3", "2/3", 0.3472], ["Au", "1c", "2/3", "1/3", 0.6838], ["Zn", "1a", 0, 0, 0.2465], ["Zn", "1a", 0, 0, 0.753], ["Zn", "1b", "1/3", "2/3", 0.1052], ["Zn", "1b", "1/3", "2/3", 0.5912], ["Zn", "1b", "1/3", "2/3", 0.8584], ["Zn", "1c", "2/3", "1/3", 0.432], ["Zn", "1c", "2/3", "1/3", 0.9715]]}}, "notes_on_the_results": {"notes": ["No lower state came from starting with parallel spins."]}, "run_times": {"relaxation_and_ground_state": ["The learned potential PET-MAD, first guess at the structure, which DFT may not use (10 atoms): 15 s on 4 vCPUs (AMD EPYC).", "r²SCAN single point, 5 runs (10 atoms): from 11 s (243 k-points, light settings) to 24 s (576 k-points) on 4 vCPUs (AMD EPYC), summing to 88 s.", "r²SCAN relaxation, 2 runs (10 atoms): 13 s (243 k-points, 5 steps) and 15 s (576 k-points, 4 steps) on 16 vCPUs (AMD EPYC).", "r²SCAN single point with band energies (10 atoms, 243 k-points, bands at 191 k-points): 15 s on 16 vCPUs (AMD EPYC).", "r²SCAN single point with density of states (10 atoms, 144 k-points, 1,152-point k-mesh for the density of states): 11 s on 16 vCPUs (AMD EPYC).", "r²SCAN+SOC single point with density of states (10 atoms, 144 k-points, 1,152-point k-mesh for the density of states): 30 s on 16 vCPUs (AMD EPYC).", "Together these used 29 vCPU-minutes."]}}